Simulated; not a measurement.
{"material": "amorphous Sc₀.₆Ti₀.₄O₁.₇ on Si", "family": "amorphous insulators on silicon, germanium and other cubic channels", "design": {"channel": "Si", "host": "Sc", "guest": "Ti", "share": 0.4, "nitrogen": 0}, "what": "one cell of amorphous Sc₀.₆Ti₀.₄O₁.₇", "formula": "Sc24Ti16O68", "method": "Quenched from the melt with the learned potential PET-MAD, which also gave the vibrations, and relaxed with its cell in r²SCAN (our DFT code). The gap with vibrations is from one snapshot, so its difference from the gap at rest is noisy. A gap is at Γ. It passes over one filled level for every 20 anions, and up to as many empty ones that are spread over fewer than ten atoms. The optical permittivity is from r²SCAN in VASP.", "check_against_measurements": {"summary": "This method failed its check, against internal photoemission from one group on 12 channels and photoemission from seven groups on silicon. Between channels, a change in the insulator's conduction edge over the channel's valence edge was 0.68 eV off (root mean square), where 0.5 was allowed and predicting no change gives 0.70. A change of insulator was 0.69 eV off for electrons, against 0.64, and 0.87 for holes, against 0.92. Without silica, both were about twice as far off as predicting no change. Against internal photoemission, the conduction edges of insulators other than silica lay 0.5 eV too low on silicon, on average, and 0.5 eV too high on germanium. Barriers for holes were 0.7 eV too high on average, and Al₂O₃'s and HfO₂'s on silicon 0.9 to 2.3 eV too high. Nine of the alloy channels weren't compared, SiGe among them. The channel's gap, which the barrier for electrons subtracts, is unchecked, as are the density, the permittivity and the bonds.", "properties": {}}, "caveats": ["By our own rule, a cell is partly crystallised if its cations' strongest Bragg peak is over half a perfect crystal's. Glassy ones have 0.15 to 0.4 of it, and some lie between.", "The hybrid's gaps of these glasses can miss those of real films by about 2 eV either way. Silica's is 9.9 eV against a measured 8.9 (Afanas'ev and Stesmans, 2000)."], "quench_ps": 14.7, "partly_crystallised": false, "density_g_cm3": 3.464, "optical_permittivity_zz": 4.215, "gap_ev": {"r2scan": 3.727, "hse06": 4.957, "dielectric_dependent_pbe0": 5.602, "dielectric_dependent_pbe0_with_vibrations": 5.269}, "cations": {"Sc": {"anions_around": 5.917, "median_bond_angstrom": 2.115}, "Ti": {"anions_around": 5.312, "median_bond_angstrom": 1.909}}, "largest_force_left_ev_angstrom": 0.041, "structure_from_learned_potential": {"lattice_angstrom": [[11.209, 0.0, 0.0], [0.0, 11.209, 0.0], [0.0, 0.0, 11.209]], "sites_fractional": [["O", 0.1689, 0.9864, 0.6392], ["O", 0.5755, 0.3304, 0.0934], ["Sc", 0.4676, 0.1823, 0.1061], ["O", 0.3475, 0.1232, 0.7658], ["O", 0.0271, 0.9299, 0.4202], ["O", 0.4047, 0.2803, 0.251], ["O", 0.1263, 0.3231, 0.8997], ["O", 0.9098, 0.1639, 0.9614], ["O", 0.8091, 0.8407, 0.3472], ["Sc", 0.8792, 0.0027, 0.5006], ["O", 0.4333, 0.7912, 0.7203], ["Ti", 0.116, 0.7986, 0.3593], ["O", 0.2628, 0.9034, 0.8295], ["Ti", 0.9381, 0.4652, 0.1141], ["O", 0.2264, 0.1656, 0.3192], ["Ti", 0.9164, 0.2683, 0.5502], ["O", 0.023, 0.8522, 0.8697], ["Ti", 0.0673, 0.5017, 0.3969], ["Ti", 0.7032, 0.4871, 0.4871], ["O", 0.9949, 0.6813, 0.4205], ["O", 0.0085, 0.1462, 0.4983], ["O", 0.8012, 0.9511, 0.1257], ["Ti", 0.3007, 0.6306, 0.174], ["Sc", 0.327, 0.755, 0.8994], ["Ti", 0.3967, 0.1887, 0.4086], ["Sc", 0.2917, 0.6085, 0.4551], ["O", 0.0441, 0.5273, 0.7384], ["O", 0.8098, 0.3834, 0.0893], ["Ti", 0.1172, 0.9767, 0.796], ["O", 0.3952, 0.5815, 0.9041], ["Sc", 0.7222, 0.0486, 0.0081], ["Sc", 0.4957, 0.8987, 0.0954], ["Ti", 0.2795, 0.2263, 0.8749], ["Sc", 0.4401, 0.3916, 0.6566], ["Sc", 0.2216, 0.33, 0.207], ["O", 0.2364, 0.7766, 0.469], ["O", 0.5534, 0.2448, 0.6903], ["O", 0.357, 0.7594, 0.0872], ["O", 0.0666, 0.0651, 0.1311], ["Sc", 0.1597, 0.0478, 0.4642], ["O", 0.5498, 0.1304, 0.3991], ["O", 0.1798, 0.666, 0.9357], ["Ti", 0.9906, 0.4073, 0.819], ["Sc", 0.6235, 0.1094, 0.5612], ["O", 0.5618, 0.5823, 0.1372], ["O", 0.317, 0.3704, 0.796], ["O", 0.956, 0.0105, 0.7317], ["Sc", 0.996, 0.6836, 0.9594], ["Sc", 0.5904, 0.8734, 0.8009], ["O", 0.0145, 0.8054, 0.2137], ["Sc", 0.9377, 0.9658, 0.2326], ["O", 0.5855, 0.4683, 0.3753], ["O", 0.8272, 0.4224, 0.8326], ["Sc", 0.3477, 0.9656, 0.6658], ["O", 0.543, 0.7727, 0.9494], ["O", 0.8933, 0.8197, 0.6119], ["O", 0.9603, 0.2746, 0.7117], ["O", 0.8868, 0.631, 0.0919], ["Ti", 0.2241, 0.0547, 0.1919], ["Sc", 0.9904, 0.6466, 0.6041], ["O", 0.1394, 0.5673, 0.5328], ["O", 0.7692, 0.3457, 0.4964], ["O", 0.9534, 0.5081, 0.2727], ["O", 0.8326, 0.0716, 0.3415], ["O", 0.0253, 0.5008, 0.9698], ["O", 0.2069, 0.4395, 0.347], ["Sc", 0.6973, 0.3598, 0.9606], ["Sc", 0.8853, 0.689, 0.268], ["O", 0.8723, 0.6935, 0.8222], ["O", 0.9976, 0.3901, 0.4866], ["O", 0.8236, 0.583, 0.5871], ["O", 0.2829, 0.4788, 0.1016], ["O", 0.3698, 0.0191, 0.1282], ["Sc", 0.6833, 0.9816, 0.2997], ["O", 0.1811, 0.6577, 0.2722], ["Sc", 0.5097, 0.4258, 0.2249], ["Sc", 0.8507, 0.1455, 0.7845], ["O", 0.6865, 0.1904, 0.8817], ["Sc", 0.2262, 0.4921, 0.9223], ["O", 0.7609, 0.9466, 0.8413], ["Sc", 0.7488, 0.5723, 0.7551], ["O", 0.0506, 0.3226, 0.1331], ["O", 0.6051, 0.5088, 0.633], ["O", 0.4026, 0.598, 0.2987], ["O", 0.6008, 0.0646, 0.1455], ["Ti", 0.0573, 0.1962, 0.021], ["O", 0.3864, 0.5648, 0.6041], ["O", 0.5713, 0.8361, 0.2414], ["Ti", 0.5116, 0.6708, 0.6294], ["O", 0.6603, 0.7331, 0.7015], ["O", 0.3921, 0.3082, 0.5099], ["O", 0.2076, 0.9357, 0.2937], ["O", 0.5493, 0.7238, 0.4852], ["Ti", 0.5347, 0.6123, 0.9806], ["O", 0.7943, 0.1413, 0.6092], ["O", 0.441, 0.2276, 0.933], ["Sc", 0.7443, 0.7703, 0.5052], ["O", 0.6941, 0.9506, 0.5058], ["O", 0.739, 0.6276, 0.3775], ["Sc", 0.5746, 0.6707, 0.3061], ["O", 0.6342, 0.5226, 0.8947], ["O", 0.2497, 0.2084, 0.065], ["O", 0.5494, 0.0021, 0.9302], ["Ti", 0.8837, 0.8589, 0.7755], ["O", 0.1403, 0.1081, 0.8862], ["O", 0.3411, 0.0609, 0.5031], ["Ti", 0.5218, 0.1424, 0.8143], ["O", 0.5362, 0.0122, 0.694]]}, "structure_after_r2scan": {"lattice_angstrom": [[11.517, 0.006, 0.084], [0.006, 11.229, 0.297], [0.084, 0.297, 10.88]], "sites_fractional": [["O", 0.1717, 0.0083, 0.6454], ["O", 0.6036, 0.2824, 0.109], ["Sc", 0.4618, 0.1723, 0.105], ["O", 0.3559, 0.1222, 0.7656], ["O", 0.0149, 0.9419, 0.4093], ["O", 0.4049, 0.2874, 0.2426], ["O", 0.1351, 0.3236, 0.8888], ["O", 0.9243, 0.2147, 0.9431], ["O", 0.8102, 0.8341, 0.3395], ["Sc", 0.8713, 0.012, 0.4912], ["O", 0.4346, 0.7923, 0.7215], ["Ti", 0.0968, 0.8065, 0.3611], ["O", 0.2604, 0.9003, 0.8321], ["Ti", 0.9462, 0.4652, 0.1181], ["O", 0.2279, 0.1662, 0.3172], ["Ti", 0.9248, 0.2746, 0.5331], ["O", 0.0218, 0.851, 0.8733], ["Ti", 0.0887, 0.5157, 0.3971], ["Ti", 0.7089, 0.4918, 0.4934], ["O", 0.9856, 0.6878, 0.4257], ["O", 0.0064, 0.1476, 0.4864], ["O", 0.8, 0.9561, 0.1178], ["Ti", 0.2979, 0.6182, 0.2013], ["Sc", 0.3291, 0.7452, 0.8934], ["Ti", 0.3837, 0.2004, 0.4123], ["Sc", 0.2859, 0.66, 0.4817], ["O", 0.032, 0.5144, 0.7279], ["O", 0.8114, 0.3946, 0.1129], ["Ti", 0.1191, 0.9793, 0.8034], ["O", 0.4, 0.5711, 0.9037], ["Sc", 0.6958, 0.0332, 0.0019], ["Sc", 0.4817, 0.8821, 0.1008], ["Ti", 0.286, 0.2261, 0.8733], ["Sc", 0.441, 0.3971, 0.6453], ["Sc", 0.2265, 0.337, 0.2025], ["O", 0.2074, 0.8158, 0.4939], ["O", 0.5541, 0.2467, 0.677], ["O", 0.3429, 0.7409, 0.0924], ["O", 0.0684, 0.071, 0.1253], ["Sc", 0.1584, 0.0381, 0.4613], ["O", 0.5478, 0.1951, 0.3978], ["O", 0.1818, 0.658, 0.8892], ["Ti", 0.986, 0.3942, 0.819], ["Sc", 0.6243, 0.1145, 0.5483], ["O", 0.5328, 0.537, 0.1588], ["O", 0.3253, 0.3705, 0.7901], ["O", 0.9548, 0.0171, 0.7414], ["Sc", 0.0063, 0.6745, 0.9391], ["Sc", 0.5855, 0.8666, 0.8036], ["O", 0.0136, 0.812, 0.2116], ["Sc", 0.9367, 0.975, 0.2215], ["O", 0.5753, 0.4669, 0.4058], ["O", 0.826, 0.4189, 0.8347], ["Sc", 0.3481, 0.968, 0.6688], ["O", 0.5355, 0.7567, 0.9614], ["O", 0.8795, 0.8369, 0.6071], ["O", 0.9547, 0.2765, 0.6998], ["O", 0.8993, 0.6332, 0.0831], ["Ti", 0.2226, 0.059, 0.1867], ["Sc", 0.9806, 0.6504, 0.6118], ["O", 0.143, 0.5817, 0.5389], ["O", 0.7831, 0.3568, 0.478], ["O", 0.9751, 0.5194, 0.2713], ["O", 0.8259, 0.0722, 0.3246], ["O", 0.0265, 0.4927, 0.9646], ["O", 0.2171, 0.4483, 0.3363], ["Sc", 0.7156, 0.347, 0.9759], ["Sc", 0.8873, 0.6868, 0.2611], ["O", 0.8883, 0.6901, 0.8015], ["O", 0.0146, 0.3962, 0.4843], ["O", 0.8154, 0.5922, 0.5898], ["O", 0.2626, 0.4911, 0.0972], ["O", 0.3622, 0.0136, 0.1243], ["Sc", 0.6893, 0.9599, 0.2838], ["O", 0.1805, 0.6692, 0.2995], ["Sc", 0.5639, 0.3562, 0.265], ["Sc", 0.8474, 0.1517, 0.7782], ["O", 0.6913, 0.18, 0.8805], ["Sc", 0.2296, 0.489, 0.9119], ["O", 0.7544, 0.9335, 0.8439], ["Sc", 0.7475, 0.5718, 0.768], ["O", 0.0566, 0.3223, 0.1365], ["O", 0.6073, 0.5088, 0.6499], ["O", 0.3933, 0.6314, 0.332], ["O", 0.5831, 0.0387, 0.1498], ["Ti", 0.0632, 0.2096, 0.0155], ["O", 0.3903, 0.5742, 0.6114], ["O", 0.5781, 0.8104, 0.2327], ["Ti", 0.5203, 0.6653, 0.6396], ["O", 0.6572, 0.7278, 0.7177], ["O", 0.3627, 0.3116, 0.5155], ["O", 0.201, 0.9376, 0.2915], ["O", 0.5654, 0.7186, 0.4908], ["Ti", 0.527, 0.5921, 0.9961], ["O", 0.7907, 0.1425, 0.6002], ["O", 0.4483, 0.2265, 0.9288], ["Sc", 0.7441, 0.77, 0.5], ["O", 0.6846, 0.9555, 0.4854], ["O", 0.7405, 0.6164, 0.3673], ["Sc", 0.567, 0.6439, 0.3095], ["O", 0.6408, 0.5128, 0.9205], ["O", 0.2576, 0.2155, 0.0601], ["O", 0.5375, 0.9902, 0.9284], ["Ti", 0.884, 0.8666, 0.7754], ["O", 0.1493, 0.108, 0.8895], ["O", 0.3493, 0.0569, 0.4964], ["Ti", 0.5206, 0.1412, 0.8045], ["O", 0.5385, 0.013, 0.6883]]}, "run_times": ["r²SCAN and HSE06 on the channel's crystal in our DFT code (8 atoms): 26 s on 16 vCPUs (Intel Xeon).", "melt, quench and vibrations of the glass with PET-MAD, 6 runs (108 atoms): 1,281 to 2,616 s each on 4 vCPUs (AMD EPYC, Intel Xeon).", "r²SCAN relaxation of the glass in our DFT code, 6 runs (108 atoms): 129 to 663 s each on 16 vCPUs (AMD EPYC, Intel Xeon).", "levels of the glass in our DFT code, once with HSE06 and twice with dielectric-dependent PBE0, 6 runs (108 atoms): 391 to 522 s each on 16 vCPUs (AMD EPYC, Intel Xeon).", "melt and quench of the insulator on the channel with PET-MAD, 10 runs (220 atoms): 527 to 1,508 s each on 16 vCPUs (AMD EPYC, Intel Xeon).", "r²SCAN relaxation of the stack in our DFT code, 10 runs (220 atoms): 136 to 450 s each on 16 vCPUs (AMD EPYC, Intel Xeon)."]}